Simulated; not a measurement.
{"formula": "Fe4Pd5Pt4", "space_group": "I4/m", "property": "electric field gradients and quadrupole couplings", "method": {"name": "r²SCAN", "program": "our DFT code", "known_error": "These runs use our DFT code's usual PAW data, as the ground state did."}, "notes": ["The gradients are for atoms at rest. Vzz is the tensor's principal value of largest size. A coupling is the size of eQVzz/h, for the isotope's tabulated quadrupole moment Q (Stone, IAEA, INDC(NDS)-0833, 2021). A site's number counts its element's sites in the structure's order.", "Spin–orbit coupling is left out, which can move the gradients at and beside Pt. In our tests it moved some heavy elements' by next to nothing, and Bi's in Bi₂Se₃ by over half.", "We haven't compared a gradient at Pt with measurement, so the known error doesn't cover it.", "The gradients are those of the magnetic state, whose order, uneven filling of the orbitals or slight distortion can give a site a gradient or an asymmetry that the structure's symmetry forbids. Where it makes a site's atoms differ, the largest is given. An NQR line leaves out the hyperfine field of that order, which would split it.", "The remaining notes are on the crystal's structure and ground state.", "r²SCAN puts the magnetic metals Cr, Fe and Co too low in energy beside many of their compounds, so one that has been made can seem unstable, most of all where that element is among its competing phases.", "r²SCAN can give a metal moments that are too large, or that the real one lacks, and can choose the wrong order."], "caution": "Some of these results are doubtful; see the notes after them.", "values": {"sites": {"Fe": {"Vzz_1e21_V_per_m2": -1.93, "asymmetry": 0.73}, "Pd1": {"Vzz_1e21_V_per_m2": -4.31, "asymmetry": 0.0, "isotope": "105Pd", "quadrupole_coupling_size_MHz": 68.8, "highest_NQR_line_MHz": 20.7}, "Pd2": {"Vzz_1e21_V_per_m2": -3.16, "asymmetry": 0.71, "isotope": "105Pd", "quadrupole_coupling_size_MHz": 50.4, "highest_NQR_line_MHz": 14.0}, "Pt": {"Vzz_1e21_V_per_m2": 4.4, "asymmetry": 0.13, "Vzz_axis": "at right angles to c"}}}, "structure": {"cell": {"a": 9.707, "c": 3.974}, "sites": [["Fe", "8h", 0.1391, 0.2341, 0], ["Pd", "2a", 0, 0, 0], ["Pd", "8h", 0.3108, 0.4418, 0], ["Pt", "8h", 0.0912, 0.6209, 0]], "relaxed_in": "r²SCAN", "starting_structure": "a calculated one from the Alexandria database"}, "ground_state": {"method": "r²SCAN", "program": "our DFT code", "energy_above_hull_meV_per_atom": 14, "magnetic_order": "ferromagnetic"}, "notes_on_the_results": {"notes": ["Among the atoms of Pt, Vzz lies along 2 different directions.", "By Löwdin's projections in our DFT code, Pt's d orbitals hold 9.07 electrons, and dxy + dx²−y² − (dxz + dyz)/2 − dz² is −0.01, with z along the axis of Vzz. These counts move charge from anions to cations, so they compare only between sites with like neighbours, and to about 0.03 electron. A positive imbalance makes Vzz more positive, but uneven p orbitals, which aren't counted, often outweigh it.", "The gradient at Pd1, Pd2 and Pt is what is left of large parts that cancel. In our repeats of gradients over 0.3 × 10²¹ V/m² that passed our other checks, our DFT code's and VASP's sizes differed by over a quarter at 3 of 36 sites of Pd.", "At Fe, Pd1 and Pd2, a coarser mesh of k-points may change the gradient by up to a quarter, or by 0.04 × 10²¹ V/m² where it is small."]}, "run_times": {"this_property": ["Our DFT code, r²SCAN single point with electric field gradients (13 atoms, 1,029 k-points, spin-polarised): 73 s on 16 vCPUs (Intel Xeon).", "Our DFT code, r²SCAN single point with electric field gradients on a coarser k-mesh as a check (13 atoms, 648 k-points, spin-polarised): 73 s on 16 vCPUs (Intel Xeon).", "Our DFT code, r²SCAN single point (13 atoms, 648 k-points, spin-polarised): 1.7 min on 16 vCPUs (Intel Xeon).", "Together these used 66 vCPU-minutes."]}}